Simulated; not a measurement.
{"formula": "Cr3IrB3", "space_group": "Cmcm", "property": "altermagnetism and spin splitting", "method": {"name": "r²SCAN", "program": "dft", "known_error": "Its classing of a given order agreed with a second analysis for all 137 antiferromagnets in our tests, so it is as sure as the calculated order and structure."}, "notes": ["The values leave out spin–orbit coupling.", "The remaining notes are on the crystal's structure and ground state.", "r²SCAN puts the magnetic metals Cr, Fe and Co too low in energy beside many of their compounds, so one that has been made can seem unstable, most of all where that element is among its competing phases.", "r²SCAN can give a metal moments that are too large, or that the real one lacks, and can choose the wrong order."], "structure": {"cell": {"a": 2.892, "b": 8.418, "c": 11.337}, "sites": [["Cr", "4c", 0, -0.0006, 0.25], ["Cr", "8f", 0, 0.2823, 0.1183], ["Ir", "4a", 0, 0, 0], ["B", "4c", 0, 0.7056, 0.25], ["B", "8f", 0, 0.4136, 0.625]], "relaxed_in": "r²SCAN", "starting_structure": "a guess, made by putting other elements into a known structure and scaling its cell"}, "values": {"is_altermagnet": false, "largest_spin_moment_within_a_sphere_μB": 2.08, "best_other_order_less_best_altermagnet_meV_per_magnetic_atom": -70}, "ground_state": {"method": "r²SCAN", "program": "dft", "energy_above_hull_meV_per_atom": 99, "magnetic_order": "antiferromagnetic"}, "notes_on_the_results": {"notes": ["In the calculated order, spins are opposed in all of the Cr1–Cr2 pairs at 2.77 Å and in all at 2.81 Å. An element's sites are numbered as they come in the structure. The real crystal's pattern can be another.", "It isn't an altermagnet, since an inversion takes one spin's atoms to the other's, which makes the two spins' bands the same at every k-point. Of the orders that were searched, the best altermagnet lies 70 meV per Cr higher. That compares the best order of each sort on the structure and k-points of the search's rougher runs, and so leaves out what each gains by relaxing."]}}